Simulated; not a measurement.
{"formula": "CaPt3Al5", "space_group": "Cmcm", "property": "plasma frequency and Fermi velocity", "method": {"name": "r²SCAN", "program": "The DFT code and BoltzTraP2 26.3.1", "known_error": "In our tests on 28 metals, its plasma frequencies missed the measured ones by 13% in the median and were mostly too high, most of all in the magnets Fe and FeSn, at 1.7 and 2.6 times the measured."}, "notes": ["BoltzTraP2 interpolated the bands from 795 irreducible k-points. The sums over the Fermi surface are at 300 K, without spin–orbit coupling. The plasma frequency is Drude's, unscreened. All electrons are taken to have one mean free path λ, which isn't calculated. Correlations that make electrons heavier are left out."], "caution": "The crystal's structure or ground state is in some doubt; see the notes after the results.", "structure": {"cell": {"a": 4.047, "b": 12.851, "c": 12.666}, "sites": [["Ca", "4c", 0, 0.1544, 0.25], ["Pt", "4c", 0, 0.875, 0.25], ["Pt", "8f", 0, 0.3899, 0.5427], ["Al", "4a", 0, 0, 0], ["Al", "8f", 0, 0.2014, 0.5633], ["Al", "8f", 0, 0.4396, 0.1483]], "relaxed_in": "r²SCAN", "starting_structure": "a calculated one from the Alexandria database"}, "values": {"plasma_frequency_eV": 4.42, "rms_fermi_velocity_1e5_m_per_s": 6.14, "resistivity_times_mean_free_path_1e-16_ohm_m2": 17.0, "lowest_plasma_frequency_eV": 2.68, "highest_plasma_frequency_eV": 5.56, "resistivity_times_mean_free_path_along_best_axis_1e-16_ohm_m2": 11.7, "resistivity_times_mean_free_path_along_worst_axis_1e-16_ohm_m2": 36.8}, "ground_state": {"method": "r²SCAN", "program": "dft", "energy_above_hull_meV_per_atom": 85, "magnetic_order": "none"}, "notes_on_the_results": {"notes": ["The plasma frequency is 5.56 eV along a, 4.52 along c and 2.68 along b, with a root mean square of 4.42. On their own k-mesh, these sums have 0.36 states per eV and atom at the Fermi level.", "The resistivity times λ is 11.7 × 10⁻¹⁶ Ω m² along a, 15.5 along c and 36.8 along b, with a harmonic mean of 17.0.", "The remaining notes are on the crystal's structure and ground state.", "The crystal lies 85 meV per atom above another structure of this formula, one built by analogy with a form of CePt₃Al₅, in space group Pnma."]}, "run_times": {"this_property": ["r²SCAN single point with band energies, 7 runs (18 atoms, 180 k-points): from 16 s (bands at 54 k-points) to 74 s (bands at 795 k-points) on 16 vCPUs (Intel Xeon), summing to 5.2 min.", "BoltzTraP2, band interpolation and Boltzmann transport, 4 runs (18 atoms, 9 bands): from 3 s (54 irreducible k-points) to 8 s (795 irreducible k-points) on 4 vCPUs (AMD EPYC), summing to 20 s.", "Together these used 85 vCPU-minutes."]}}